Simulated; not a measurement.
{"formula": "Sr2Mn3Bi2O2", "space_group": "I4/mmm", "property": "magnetic ground state among collinear orders", "method": {"name": "r²SCAN", "program": "dft", "known_error": "On metals of V to Ni other than oxides and halides in our tests, it told rightly whether a magnet has a net moment or is an antiferromagnet in 82 of 96, made strong magnets' net moments 14% too large on average, and gave moments to 13 of 22 that have no magnetic order. Its competing phases and elements may have used one too. Put on one zero, their energies agreed within 0.13 meV per atom in nine of ten, but about one magnetic run in fifty ended in another state."}, "notes": ["The moments are spins alone, and a site's is that within a sphere whose radius is about 0.4 of its atom's shortest bond.", "A label such as Mn1 counts that element's sites, in the structure's order.", "The values with spin–orbit coupling rest on a further run, with no atom moved and the spins started along c. All the others leave it out.", "r²SCAN can give a metal moments that are too large, or that the real one lacks, and can choose the wrong order.", "r²SCAN's large moments on Mn made several metals' volumes over 5% too large in our tests."], "caution": "Some of these results are doubtful; see the notes after them.", "structure": {"cell": {"a": 4.264, "c": 20.61}, "sites": [["Sr", "4e", 0, 0, 0.4226], ["Mn", "2a", 0, 0, 0], ["Mn", "4d", 0, 0.5, 0.25], ["Bi", "4e", 0, 0, 0.1623], ["O", "4c", 0, 0.5, 0]], "relaxed_in": "r²SCAN", "starting_structure": "a calculated one from the Materials Project"}, "values": {"magnetic_order": "antiferromagnetic", "kind_of_order_is_decided_in_this_method": true, "net_moment_μB_per_formula_unit": 0.0, "site_moments_μB": {"Mn1": [4.01, -4.01], "Mn2": [4.13, -4.13], "O": [0.08, -0.08]}, "with_spin_orbit": {"sizes_of_spin_moments_μB": {"Mn": {"from": 4.01, "to": 4.13}}}, "without_it_on_the_same_k_points": {"sizes_of_spin_moments_μB": {"Mn": {"from": 4.01, "to": 4.13}}}, "list_of_orders": [{"order": "the ground state's order (spins opposed in all of the Mn2–Mn2 pairs at 3.02 Å, none of the Mn1–Mn1 pairs at 4.27 Å and half of the Mn1–Mn2 pairs at 5.63 Å)", "energy_meV_per_magnetic_atom": -208}, {"order": "spins opposed in half of the Mn2–Mn2 pairs at 3.02 Å, all of the Mn1–Mn1 pairs at 4.27 Å and half of the Mn1–Mn2 pairs at 5.63 Å", "energy_meV_per_magnetic_atom": -164}, {"order": "spins opposed in half of the Mn2–Mn2 pairs at 3.02 Å, half of the Mn1–Mn1 pairs at 4.27 Å and 3/4 of the Mn1–Mn2 pairs at 5.63 Å", "energy_meV_per_magnetic_atom": -132}, {"order": "parallel spins", "energy_meV_per_magnetic_atom": 0}]}, "ground_state": {"method": "r²SCAN", "program": "dft", "energy_above_hull_meV_per_atom": 4}, "notes_on_the_results": {"notes": ["By their coarse meshes of k-points, the list's energies can be several meV off.", "Spins are opposed in all of the Mn2–Mn2 pairs at 3.02 Å and in none of the Mn1–Mn1 pairs at 4.26 Å. The spins form alternating (100) layers, 2.1 Å apart. The pairs that O bridges at over 140° are Mn–O–Mn at 4.26 Å (180°), all parallel.", "This is the lowest state found from seven collinear starts. The list's distances and energies, per Mn, are from rougher runs with fewer k-points, on the structure relaxed from parallel spins. With the two compared states relaxed and with the full k-points, this state lies 219 meV per Mn below parallel spins. The list leaves out further states, from −119 up.", "In its magnetic order, a distortion strains the crystal by up to 0.3%, which is averaged out in the structure that is given.", "The ground state's bands, in r²SCAN, touch or overlap only slightly, and that functional can close a real gap."]}}